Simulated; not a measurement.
{"formula": "PtSn2", "space_group": "P2_1/c", "property": "optical response and colour of a metal", "method": {"name": "r²SCAN", "program": "dft", "known_error": "In our tests on 21 metals, its reflectance near 633 nm missed the measured one by 4 percentage points in the median, but by 19 to 28 in copper, TiN and AuAl₂, and in an earlier test by 38 in VN."}, "notes": ["The spectrum is that of independent particles, without local fields or spin–orbit coupling. The free electrons' damping isn't calculated, but taken as 0.1 eV. The transitions between bands are smeared by 0.1 eV, and their lifetimes, which would smooth peaks and dips, are left out.", "A reflectance is a flat surface's at normal incidence, and the colour is that of its mirror reflection in daylight. They and ε are means over polarisations. The film is free-standing and has that mean ε, and the sunlight is AM1.5G. The sphere is far smaller than the wavelength, and a value for a range is a mean over photon energy. The dip is the lowest clear local minimum from 390 to 750 nm, and its place is only rough.", "The lowest plasmon is taken as the first energy at which ε₁ rises through zero with an ε₂ under 2, or under 5 if that zero is sharp. The strongest peak of energy loss can lie far higher. Over 8 eV ε₁ often grazes zero, so the plasmon can be many eV wide, and another zero could have counted. Its energy hasn't been tested against measurement."], "structure": {"cell": {"a": 6.936, "b": 6.599, "c": 6.9, "beta": 118.05}, "sites": [["Pt", "4e", 0.2287, 0.0042, 0.2089], ["Sn", "4e", 0.1496, 0.634, 0.3152], ["Sn", "4e", 0.361, 0.1331, 0.6277]], "relaxed_in": "r²SCAN", "starting_structure": "a calculated one from the Open Quantum Materials Database"}, "values": {"unscreened_plasma_energy_of_free_electrons_eV": 4.98, "least_unscreened_plasma_energy_over_polarisations_eV": 4.04, "polarisation_of_plasmon_and_onset": "in the direction in which the crystal conducts best", "lowest_plasmon_eV": 14.29, "interband_onset_eV": null, "reflectance_percent": {"450 nm": 59, "550 nm": 51, "633 nm": 48, "650 nm": 49}, "permittivity_at_633_nm": {"ε1": 2.4, "ε2": 16}, "dip_in_reflectance": {"wavelength_nm": 610, "reflectance_percent": 48}, "interband_ε2": {"0.5 eV": 67, "0.75 eV": 42, "1 eV": 33, "1.25 eV": 25, "1.5 eV": 18, "2 eV": 16, "3 eV": 18, "5 eV": 6.2}, "colour_CIELAB": {"L*": 77, "a*": -1, "b*": -7, "C*": 7}, "sunlight_absorbed_by_an_opaque_piece_percent": 38, "daylight_through_a_10_nm_film_percent": 22, "width_of_hyperbolic_range_eV": 0.0, "absorption_of_a_small_sphere_in_water_um2_per_um3": {"400 to 700 nm": 13, "700 to 1350 nm": 5.7}, "mean_interband_ε2_from_800_to_2500_nm": 35}, "ground_state": {"method": "r²SCAN", "program": "dft", "energy_above_hull_meV_per_atom": 14, "magnetic_order": "none"}, "notes_on_the_results": {"notes": ["The free electrons' plasma energy is 4.98 eV (5.8 along b, 4.9 at 16° from c and 4.0 at 44° from a). The plasmon is given for light polarised in the direction in which the crystal conducts best. That polarisation's ε₁ first rises through zero at 2.00 eV, but with an ε₂ of 14 that is too damped to count as a plasmon. The lowest zero that is sharp, or has little loss, is the plasmon at 14.29 eV.", "Up to 8 eV, the mean ε₂ of the transitions between bands has a local peak of 24 at 2.5 eV. For light polarised in the direction in which the crystal conducts best, the ε₂ of the transitions between bands is already over 1 at 0.3 eV, the lowest energy that is looked at, so no onset is given. A clear window, in which it stays under 1 just above the plasmon, is looked for only where the plasmon lies under 5 eV.", "At 633 nm, by axis, ε is −1.1 + 13i along b, 1.6 + 17i nearly perpendicular to the ab plane and 6.8 + 18i at 3° from a.", "Between 0.5 and 5 eV, a small sphere of it in water absorbs with its most prominent peak at 1.88 eV, where its cross-section for each volume is 12 μm² per μm³ and ε is −3.4 + 13i for the polarisation that absorbs most. By 5 eV that cross-section has risen further, to 86. The sphere's plasmon needs ε₁ near −3.5 and a small ε₂.", "From 1.59 eV to 2.00 eV, ε₁ is negative for one polarisation and positive for another, and that is the widest of several such stretches. But to count as hyperbolic it has to be larger in size than ε₂ in both, and no such range is 0.05 eV wide. Within that stretch it comes nearest at 1.86 eV, where ε is −4.0 + 13i along b and 5.3 + 18i at 3° from a.", "The remaining notes are on the crystal's structure and ground state.", "The crystal lies 14 meV per atom above another structure of this formula, a measured one (COD 1539835) in space group Fm-3m."]}, "run_times": {"this_property": ["r²SCAN single point with independent-particle optics (12 atoms, 240 k-points, 120-point k-mesh for the optics, 192 bands, k·p interpolation between the k-points): 81 s on 16 vCPUs (Intel Xeon)."]}}